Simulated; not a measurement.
{"formula": "LaCu2Sn2", "space_group": "I4/mmm", "property": "orbital make-up of the electronic states", "method": {"name": "r²SCAN, with Löwdin's projections of the states", "program": "our DFT code", "known_error": "In our tests on 61 crystals, our DFT code and VASP agreed within 0.05 eV on a centre and 1 point on a share nine times in ten, but another choice of orbitals often changes a share by 10 to 60% of itself, and typically moves a centre by 0.1 eV, or by 0.3 for an early metal's d and 0.7 for a metal's p."}, "notes": ["Our DFT code projects the states on free atoms' orbitals, made orthogonal by Löwdin's method, and our own script averages over energy, so counts and shares are approximate.", "A shell's centre is the mean energy of the middle 80% of its filled states, over all its element's atoms, and its marks are the means around their 10% and 90% points. Its count includes its share of the bonds, so a formally empty shell has one too.", "Energies are from the Fermi level, and states are counted down to −12 eV, or −17 for La 5d, Sn 5s and Sn 5p. A shell may have gaps between its marks, so its centre is a mean and needn't be a level. Weight in a distant band can pull a mark far out, and the centre too.", "Densities of states are of both spins, and are converged to about 5%, except beside narrow peaks and in dips. Those at the Fermi level are averaged over about 0.1 eV, so beside a steep edge they take in its tail.", "The rest of the states lies in shells that aren't named, such as most elements' outer s, or in no orbital, as between the atoms. Most metals' empty p shells aren't projected on, so their neighbours' counts and shares take in part of that weight.", "The d shell of La is wide enough to take in part of the neighbours' states, so its weight in the filled states and at the Fermi level can be too high.", "The f shell of La is empty in the free atom, so its count is mixed in from other states, and its weight in the filled states and at the Fermi level depends much on the projection.", "These states are calculated without spin–orbit coupling, which would split Sn 5p."], "caution": "The crystal's structure or ground state is in some doubt; see the notes after the results.", "values": {"filled_shells": {"La 5d": {"electrons_per_atom": 2.2, "centre_eV": -2.25, "lower_mark_eV": -7.0, "upper_mark_eV": -0.4}, "La 4f": {"electrons_per_atom": 0.2, "centre_eV": -1.6, "lower_mark_eV": -4.7, "upper_mark_eV": -0.2}, "Cu 3d": {"electrons_per_atom": 9.7, "centre_eV": -3.3, "lower_mark_eV": -4.0, "upper_mark_eV": -2.4}, "Sn 5s": {"electrons_per_atom": 1.4, "centre_eV": -7.84, "lower_mark_eV": -9.5, "upper_mark_eV": -2.8}, "Sn 5p": {"electrons_per_atom": 3.1, "centre_eV": -2.91, "lower_mark_eV": -5.7, "upper_mark_eV": -0.8}}, "states_at_the_fermi_level_per_eV_per_atom": 0.3, "mean_states_per_eV_per_atom_in_ranges_from_the_fermi_level": {"−1.5 to 0 eV": 0.49, "−0.3 to 0 eV": 0.33, "0 to 0.3 eV": 0.27, "0 to 1.5 eV": 0.38}, "shares_at_the_fermi_level_percent": {"Sn 5p": 39, "La 5d": 31, "Cu 3d": 11, "La 4f": 6, "Sn 5s": 4, "the rest": 8}, "states_at_the_fermi_level_per_eV_per_atom_of_its_element": {"La 5d": 0.47, "La 4f": 0.097, "Cu 3d": 0.083, "Sn 5s": 0.027, "Sn 5p": 0.29}}, "structure": {"cell": {"a": 4.462, "c": 10.919}, "sites": [["La", "2a", 0, 0, 0], ["Cu", "4d", 0, 0.5, 0.25], ["Sn", "4e", 0, 0, 0.3698]], "relaxed_in": "r²SCAN", "starting_structure": "a guess, made by putting other elements into another crystal's structure, and relaxing or resizing it with learned potentials"}, "ground_state": {"method": "r²SCAN", "program": "our DFT code", "energy_above_hull_meV_per_atom": 19, "magnetic_order": "none"}, "notes_on_the_results": {"notes": ["Within 1.5 eV of the Fermi level the density of states, per eV and atom and averaged over about 0.1 eV, is highest (0.76) at the lower end of that range. Within 1.5 eV of the Fermi level it is lowest (0.17) at +0.45 eV.", "The remaining notes are on the crystal's structure and ground state.", "The crystal lies 19 meV per atom above another structure of this formula, a measured one (COD 1524265) in space group P4/nmm."]}, "run_times": {"this_property": ["Our DFT code, r²SCAN single point with density of states (5 atoms, 9×9×9 k-mesh, 16×16×16 k-mesh for the density of states): 60 s on 4 vCPUs (Intel Xeon)."]}}